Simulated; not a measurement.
{"formula": "MgIn8Sn2", "space_group": "C2/m", "property": "Mössbauer parameters", "of": {"nucleus": "119Sn"}, "method": {"name": "r²SCAN", "program": "dft", "known_error": "In our tests its isomer shifts missed 27 measured ones by 0.12 mm/s on average, and its splittings were typically a quarter off, and too large for tin(II)."}, "notes": ["The parameters are for atoms at rest. Velocities are for the γ ray of 23.87 keV. The splitting has the sign of eQVzz, for the excited level's tabulated quadrupole moment Q of −132 mb (Stone, IAEA, INDC(NDS)-0833, 2021).", "The isomer shift is against CaSnO₃ or SnO₂, from the density at the nucleus by a straight line that is fitted to the measured shifts of 27 sites. How well it ranks similar crystals hasn't been tested.", "Spin–orbit coupling is left out, which can move the gradients at and beside In and Sn. In our tests it moved some heavy elements' by next to nothing, and Bi's in Bi₂Se₃ by over half.", "The remaining notes are on the crystal's structure and ground state.", "r²SCAN puts grey tin, the reference for Sn, about 0.1 eV per atom too far below white tin, the metal (against the real difference in Mehl et al., arXiv:2010.07168). So a metal's formation energy can be about 0.1 eV too high for each Sn atom, as our fit to measured intermetallics also finds, with a wide scatter. That changes its energy above the hull only where elemental Sn is a competing phase."], "values": {"sites": {"Sn": {"isomer_shift_mm_per_s": 2.5, "quadrupole_splitting_mm_per_s": -0.49, "Vzz_1e21_V_per_m2": 5.82, "asymmetry": 0.31, "Vzz_axis": "at 84° to its shortest bond (to In)"}}}, "structure": {"cell": {"a": 12.187, "b": 9.403, "c": 5.486, "beta": 94.75}, "sites": [["Mg", "2a", 0, 0, 0], ["In", "4i", 0.2515, 0, 0.0946], ["In", "4i", 0.3923, 0, 0.6498], ["In", "8j", 0.0835, 0.2759, 0.8039], ["Sn", "4i", 0.131, 0, 0.5485]], "relaxed_in": "r²SCAN", "starting_structure": "a calculated one from the Alexandria database"}, "ground_state": {"method": "r²SCAN", "program": "dft", "energy_above_hull_meV_per_atom": 82, "magnetic_order": "none"}, "notes_on_the_results": {"notes": ["By Löwdin's projections, Sn's valence shell holds 1.50 s and 2.62 p electrons, of which the p orbital along the axis of Vzz holds 0.83 electrons, and the two across it 0.89 each on average. These counts move charge from anions to cations, so they compare only between sites with like neighbours, and to about 0.03 electron. In our tests an imbalance of under 0.2 electron followed the gradient poorly. In a few test crystals an s electron was worth about +3.6 mm/s of shift, and a p electron −0.4."]}, "run_times": {"this_property": ["r²SCAN single point with electric field gradients, 2 runs (11 atoms): 12 s (288 k-points) and 20 s (686 k-points) on 16 vCPUs (Intel Xeon).", "r²SCAN single point (11 atoms, 288 k-points): 21 s on 16 vCPUs (Intel Xeon).", "Together these used 14 vCPU-minutes."]}}